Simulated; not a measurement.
{"formula": "Y2O3", "space_group": "R-3c", "property": "relaxed structure and formation energy", "method": {"name": "r²SCAN", "program": "dft", "known_error": "On oxides and halides in our tests, it missed measured formation enthalpies by 0.07 eV per atom and volumes by 1% on average. Its competing phases and elements may have used any of our builds. Put on one zero, their energies agreed within 0.13 meV per atom in nine of ten, but about one magnetic run in fifty ended in another state."}, "notes": ["A learned potential took the relaxation's first steps, and DFT finished it. No distortion of lower symmetry was looked for, except any that an order of spins or orbitals brings, so the crystal may be unstable against one.", "The hull is built from a list of measured and predicted phases of these elements, in the same method. Most of those were relaxed by a learned potential and then loosely by DFT, which in a few left the potential's cell as it was.", "In our tests the cohesive energies of 22 transition metals missed by 0.4 eV per atom on average, and a compound carries its elements' errors in proportion.", "The formation energy is relative to hcp Y (ferromagnetic in r²SCAN, unlike the real metal; the moments lower that metal by about 40 meV per Y atom) and O₂ molecules.", "The relaxed crystal is itself among the listed phases, one from the Materials Project.", "The gap in r²SCAN is typically 20 to 30% too narrow, by our tests."], "values": {"formation_energy_eV_per_atom": -3.822, "energy_above_hull_meV_per_atom": 50, "cohesive_energy_eV_per_atom": 7.17, "band_gap_eV": 5.06, "gap_is_direct": false, "least_direct_gap_eV": 5.18, "density_g_per_cm3": 5.15, "volume_Å3_per_atom": 14.56, "magnetic_order": "none", "dimensions_of_bonding": 3, "is_polar": false, "nearest_neighbours_Å": {"Y–O": 2.24}, "neighbours": {"Y": "6 O (3 at 2.24 and 3 at 2.35 Å) [YO₆ octahedron, angles 77 to 106°]", "O": "4 Y (2 at 2.24 and 2 at 2.35 Å)"}, "shortest_distances_of_other_pairs_Å": {"Y–Y": 3.26}, "lowest_mixture_of_other_formulas": [{"formula": "Y7O12", "space_group": "R-3", "share_of_atoms": 0.76, "formation_energy_eV_per_atom": -3.424, "structure_is_by_analogy": true}, {"formula": "YO", "space_group": "P6_3/mmc", "share_of_atoms": 0.24, "formation_energy_eV_per_atom": -2.989, "structure_is_from": "the Materials Project"}], "energy_above_that_mixture_meV_per_atom": -502}, "measured": ["Measured on Y2O3 (cubic, Ia-3): band gap 5.6 eV.", "Measured on Y2O3 (Ia-3): band gap 5.8 eV.", "Measured on Y2O3 (Ia-3): band gap 5.6 eV (approximate).", "Measured on Y2O3 (bixbyite, Ia-3): band gap 5.5 eV.", "Measured on Y2O3 (cubic, Ia-3): cohesive energy 7.27 eV per atom (atomization enthalpy at 298 K, thermochemical cycle).", "Measured on Y2O3 (Ia-3): cohesive energy 6.92 eV per atom.", "Measured on Y2O3 (Ia-3): cohesive energy 7.257 eV per atom (heats of formation).", "Measured on Y2O3 (cubic, Ia-3): density 5 g/cm³.", "Measured on Y2O3 (Ia-3): density 5.01 g/cm³ (298 K).", "Measured on Y2O3 (Ia-3): density 5.01 g/cm³ (theoretical density).", "Measured on Y2O3 (cubic, Ia-3): formation enthalpy -1905 kJ/mol (298 K).", "Measured on Y2O3 (cubic, Ia-3): formation enthalpy -3.95 eV/atom (298 K).", "Measured on Y2O3 (C): formation enthalpy -1905.3 kJ/mol (298 K).", "Measured on Y2O3 (Ia-3): volume 14.89 Å³/atom (diffraction).", "Measured on Y2O3 (Ia-3): volume 14.81 Å³/atom (diffraction)."], "structure": {"cell": {"a": 5.784, "c": 15.079}, "sites": [["Y", "12c", 0, 0, 0.1417], ["O", "18e", 0.2926, 0, 0.25]], "relaxed_in": "r²SCAN", "before_relaxation": {"source": "a calculated one from the Open Quantum Materials Database", "space_group": "R-3c", "cell": {"a": 5.791, "c": 15.067}, "sites": [["Y", "12c", 0, 0, 0.1412], ["O", "18e", 0.2927, 0, 0.25]]}}, "notes_on_the_results": {"notes": ["Through its 6 O, Y shares a face with 1 Y, edges with 3 Y, and corners with 9 Y (Y–O–Y 115 to 131°).", "The crystal lies 50 meV per atom above another structure of this formula, a measured one (COD 1513300) in space group Ia-3. That structure has a formation energy of −3.871 eV per atom and 14.9 Å³ per atom, and is listed with 40 atoms in its primitive cell. On its own mesh of k-points, that structure's gap is 4.7 eV in r²SCAN.", "No moments survive from a start with parallel spins.", "The band gap is indirect, from a point near k = (0, 0.5, 0.57) to Γ. The least direct gap lies at Γ. Here k is in the reciprocal axes of the conventional cell."]}, "run_times": {"relaxation_and_ground_state": ["r²SCAN single point, 2 runs (10 atoms): 8 s (4×4×4 k-mesh, spin-polarised) and 9 s (320 k-points) on 4 vCPUs (AMD EPYC).", "r²SCAN relaxation (10 atoms, 4×4×4 k-mesh, 4 steps): 8 s on 4 vCPUs (AMD EPYC).", "r²SCAN single point with band energies, 3 runs (10 atoms, 4×4×4 k-mesh): from 6 s (bands at 11 k-points) to 9 s (bands at 33 k-points) on 4 vCPUs (AMD EPYC), summing to 24 s.", "Together these used 3.3 vCPU-minutes."]}}